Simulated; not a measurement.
{"title": "The residual resistivity of Al (fcc) with Ar on sites of Al, 2.9 for each 100 of all its sites", "composition, at.%": {"Al": 97.1, "Ar": 2.9}, "the perfect crystal": "Al (fcc), Fm-3m (225)", "series": ["The residual resistivity of Al (fcc) with Ar on sites of Al", "The residual resistivity of Al (fcc) with defects, about 3 for each 100 of all the crystal's sites", "The residual resistivity of metals with Ar on sites of the host, about 3 for each 100 of all the crystal's sites"], "method": "The Kubo–Greenwood formula, summed by our own script on the levels and velocities of plane-wave PAW DFT in VASP 6.6.1, in r²SCAN, PBEsol and LDA, all on structures that PBEsol relaxed at 400 eV on 2×2×2 k-points. Each method has one self-consistent run on each cell, on 8 other inequivalent k-points, at 400 eV, with a Gaussian smearing of 0.1 eV and the PBE PAW datasets Al and Ar. The runs have no spin, and no moments were tried. A periodic cell conducts perfectly by itself, so each one's conductivity, as a mean over directions, was summed with an added scattering rate η of 0.1 to 0.5 eV (a Lorentzian's half width), and fitted to 1/(ρ + aη) + cη. The result is the cells' mean ρ, and the extrapolation is our own. The atoms are at rest, so it leaves out phonons, as well as grain boundaries, surfaces, spin–orbit coupling and localisation beyond the cell.", "structures found by": "Three supercells of different shapes each had 208 Al sites. In each, 6 random Al atoms were replaced by Ar. Each cell was shaken and relaxed on the learned potential PET-MAD, and PBEsol then relaxed its atoms and its cell. The disorder is frozen in, and wasn't annealed. We didn't calculate whether the crystal would hold so much, or would hold it in this form, so a real film may instead have other defects, clusters or a second phase.", "our tests": "We compared about 680 of our results with about 3 defects for each 100 sites, in PBEsol, with the dilute limit by another method and program, which they needn't match exactly. In hosts with ample carriers, about 530 defects with no spin gave a median of 0.99 times that limit, with four fifths between 0.78 and 1.22 times, and all between 0.3 and 2.5. Another 70 weak scatterers, whose limit is under 5 µΩ·cm, gave 0.8 to 2.3 times, and 34 that were run with spin 0.2 to 1.9. In semimetals and other hosts with few carriers, 46 gave 0.1 to 3.3 times. That leaves out the cases that we call unresolved and ten whose guests lay in another place, and no larger amount was compared. The functionals share these errors, so their spread is no bound on them.", "lab check": "This method narrowly passed its lab check on crystals. r²SCAN (or PBEsol, for three with moments) was off by a factor of 1.32 on average, where our limit for passing is 1.35, against the measured residual resistivities of 21 crystals with 2 to 26% of vacancies or solutes. It gave 0.6 to 1.3 times the measured value, but 3.5 times for one nitride whose perfect crystal is unstable. It put in the right order all ten pairs that differ only in amount, and whose measured values differ by over 20%. None had interstitials or exchanged atoms, and none was of NiAl, TiN, Ru, Mo, Rh or Ir.", "doubts": ["Some of these results are doubtful; see the notes after them."], "results": {"r²SCAN": {"the residual resistivity, in µΩ·cm": 11.0, "the same from each cell alone, µΩ·cm": [11.5, 9.8, 11.6], "the same from η of 0.2 to 0.6 eV, µΩ·cm": 11.5, "the same for the perfect crystal, which should give zero, µΩ·cm": 0.0, "states at the Fermi level, per eV and atom": 0.39, "the perfect crystal's states there": 0.41}, "PBEsol": {"the residual resistivity, in µΩ·cm": 9.7, "the same from each cell alone, µΩ·cm": [10, 8.6, 10.4], "the same from η of 0.2 to 0.6 eV, µΩ·cm": 10.1, "the same for the perfect crystal, which should give zero, µΩ·cm": 0.1, "states at the Fermi level, per eV and atom": 0.42, "the perfect crystal's states there": 0.43}, "LDA": {"the residual resistivity, in µΩ·cm": 9.3, "the same from each cell alone, µΩ·cm": [9.6, 8.2, 10.1], "the same from η of 0.2 to 0.6 eV, µΩ·cm": 9.8, "the same for the perfect crystal, which should give zero, µΩ·cm": 0.1, "states at the Fermi level, per eV and atom": 0.42, "the perfect crystal's states there": 0.42}}, "the methods' range, as % of their mean": 17, "the resistivity over the number of defects for each 100 of all the sites, µΩ·cm": {"r²SCAN": 3.8, "PBEsol": 3.4, "LDA": 3.2}, "each element's rough share of the states at the Fermi level within the atoms' spheres, in r²SCAN, %": {"Al": 97, "Ar": 3}, "the relaxed cells, in PBEsol": {"density, g/cm³": 2.71, "the perfect crystal's density, g/cm³": 2.76, "swelling over the perfect crystal with as many sites, % by volume (unsure by 0.5 points or more)": 3.4, "the largest principal strain of any cell against the perfect crystal, at equal volumes, % (unsure by up to 2 points)": 1.2, "rms move of the atoms from their sites, Å": 0.14, "shortest and typical distance from an atom of the first element to the nearest of the second, Å": {"Ar–Ar": [2.68, 4.44], "Ar–Al": [2.8, 2.93], "Al–Al": [2.57, 2.78]}}, "the first cell": {"vectors, Å": [[4.033, -10.184, 10.159], [4.065, -8.223, -12.281], [14.087, 6.1, -0.001]], "atoms, Å": [["Al", 18.26, -3.93, -9.94], ["Al", 18.27, -6.17, -8.04], ["Al", 18.15, -8.25, -6.17], ["Al", 16.17, -12.26, -4.14], ["Al", 18.17, -10.22, -4.15], ["Al", 20.16, -8.17, -4.14], ["Al", 16.18, -14.15, -2.05], ["Al", 18.23, -12.18, -2.1], ["Al", 20.2, -10.17, -2.11], ["Al", 12.27, -6.07, -10.25], ["Al", 14.18, -3.92, -10.17], ["Al", 16.21, -2.0, -10.22], ["Al", 10.11, -10.27, -8.15], ["Al", 12.18, -8.23, -8.12], ["Al", 14.08, -6.18, -8.12], ["Al", 16.14, -4.02, -8.08], ["Al", 10.13, -12.29, -6.19], ["Al", 12.13, -10.27, -6.17], ["Al", 14.15, -8.26, -6.14], ["Al", 16.15, -6.2, -6.22], ["Al", 18.18, -4.12, -6.13], ["Al", 10.11, -14.26, -4.18], ["Al", 12.16, -12.28, -4.15], ["Al", 14.16, -10.24, -4.14], ["Al", 16.16, -8.21, -4.15], ["Al", 18.14, -6.18, -4.15], ["Al", 10.04, -16.15, -2.1], ["Al", 12.13, -14.3, -2.11], ["Al", 14.14, -12.23, -2.1], ["Al", 16.17, -10.21, -2.11], ["Al", 18.16, -8.18, -2.11], ["Al", 16.18, -12.19, -0.07], ["Al", 18.18, -10.17, -0.06], ["Al", 20.15, -8.13, -0.06], ["Al", 5.93, -7.91, -10.02], ["Al", 8.12, -5.98, -10.09], ["Al", 10.15, -4.0, -10.16], ["Al", 6.14, -10.22, -8.07], ["Al", 8.07, -8.12, -8.15], ["Al", 10.17, -6.04, -8.11], ["Al", 12.14, -4.08, -8.2], ["Al", 14.12, -2.01, -8.19], ["Al", 16.13, 0.01, -8.13], ["Al", 6.12, -12.29, -6.12], ["Al", 8.13, -10.25, -6.17], ["Al", 10.12, -8.2, -6.16], ["Al", 12.12, -6.18, -6.13], ["Al", 14.1, -4.16, -6.15], ["Al", 16.1, -2.13, -6.14], ["Al", 8.13, -12.26, -4.14], ["Al", 10.14, -10.24, -4.15], ["Al", 12.13, -8.23, -4.14], ["Al", 14.15, -6.21, -4.14], ["Al", 16.13, -4.16, -4.13], ["Al", 8.08, -14.22, -2.1], ["Al", 10.15, -12.26, -2.11], ["Al", 12.14, -10.24, -2.12], ["Al", 14.14, -8.21, -2.11], ["Al", 16.14, -6.19, -2.1], ["Al", 18.16, -4.19, -2.07], ["Al", 8.03, -16.18, -0.03], ["Al", 10.11, -14.22, -0.04], ["Al", 12.13, -12.24, -0.06], ["Al", 14.14, -10.21, -0.08], ["Al", 16.14, -8.19, -0.07], ["Al", 18.13, -6.16, -0.05], ["Al", 14.15, -12.22, 1.97], ["Al", 16.14, -10.18, 1.95], ["Al", 18.12, -8.14, 1.95], ["Al", 4.03, -8.04, -8.06], ["Al", 6.05, -6.01, -8.09], ["Al", 8.1, -4.05, -8.16], ["Al", 6.09, -8.18, -6.13], ["Al", 8.09, -6.15, -6.15], ["Al", 10.1, -4.11, -6.16], ["Al", 12.11, -2.11, -6.18], ["Al", 14.05, -0.01, -6.25], ["Al", 6.1, -10.27, -4.13], ["Al", 8.1, -8.23, -4.14], ["Al", 10.09, -6.2, -4.13], ["Al", 12.1, -4.2, -4.14], ["Al", 14.04, -2.24, -4.11], ["Al", 6.08, -12.26, -2.1], ["Al", 8.13, -10.26, -2.11], ["Al", 10.14, -8.25, -2.1], ["Al", 12.11, -6.21, -2.11], ["Al", 14.1, -4.24, -2.08], ["Al", 16.11, -2.28, -2.03], ["Al", 8.1, -12.22, -0.06], ["Al", 10.12, -10.24, -0.06], ["Al", 12.14, -8.23, -0.07], ["Al", 14.1, -6.19, -0.04], ["Al", 16.1, -4.19, -0.03], ["Al", 8.09, -14.19, 1.97], ["Al", 10.12, -12.22, 1.98], ["Al", 12.13, -10.23, 1.98], ["Al", 14.11, -8.18, 1.97], ["Al", 16.09, -6.15, 1.98], ["Al", 18.13, -4.16, 1.99], ["Al", 14.16, -10.23, 3.96], ["Al", 16.1, -8.15, 3.97], ["Al", 18.1, -6.12, 4.02], ["Al", 4.1, -6.05, -6.15], ["Al", 6.12, -4.05, -6.16], ["Al", 8.08, -2.05, -6.15], ["Al", 4.11, -8.3, -4.1], ["Al", 6.04, -6.22, -4.14], ["Al", 8.1, -4.15, -4.14], ["Al", 10.12, -2.17, -4.19], ["Al", 12.18, -0.09, -4.21], ["Al", 13.91, 2.09, -4.09], ["Al", 6.13, -8.3, -2.08], ["Al", 8.1, -6.27, -2.13], ["Al", 10.06, -4.18, -2.13], ["Al", 12.04, -2.27, -2.07], ["Al", 13.91, -0.26, -2.09], ["Al", 6.09, -10.25, -0.05], ["Al", 8.11, -8.25, -0.04], ["Al", 10.16, -6.28, -0.07], ["Al", 12.04, -4.18, -0.04], ["Al", 14.03, -2.22, -0.06], ["Al", 16.07, -0.26, -0.15], ["Al", 6.07, -12.22, 1.97], ["Al", 8.07, -10.21, 1.99], ["Al", 10.11, -8.21, 1.98], ["Al", 12.09, -6.16, 1.99], ["Al", 14.05, -4.13, 1.99], ["Al", 16.1, -2.16, 1.98], ["Al", 8.08, -12.19, 4.01], ["Al", 10.09, -10.19, 4.0], ["Al", 12.11, -8.16, 4.0], ["Al", 14.09, -6.12, 4.01], ["Al", 16.08, -4.11, 4.0], ["Al", 14.17, -8.2, 5.95], ["Al", 16.06, -6.08, 6.03], ["Al", 18.04, -4.03, 5.99], ["Al", 6.06, -14.19, 3.92], ["Al", 4.13, -4.02, -4.13], ["Al", 6.06, -2.07, -4.16], ["Al", 8.13, -0.06, -4.25], ["Al", 4.16, -6.33, -2.02], ["Al", 6.14, -4.3, -2.17], ["Al", 8.0, -2.08, -2.16], ["Al", 10.2, -0.27, -2.29], ["Al", 11.92, 2.01, -2.05], ["Al", 14.04, 4.14, -2.21], ["Al", 4.06, -8.29, 0.0], ["Al", 6.12, -6.32, -0.04], ["Al", 8.24, -4.41, -0.06], ["Al", 9.87, -2.13, -0.1], ["Al", 11.87, -0.19, -0.14], ["Al", 13.93, 1.6, -0.2], ["Al", 6.05, -8.22, 2.01], ["Al", 8.11, -6.23, 2.02], ["Al", 10.06, -4.11, 2.01], ["Al", 11.98, -2.05, 1.97], ["Al", 14.12, -0.28, 1.95], ["Al", 6.03, -10.2, 4.02], ["Al", 8.07, -8.18, 4.04], ["Al", 10.08, -6.11, 4.01], ["Al", 12.07, -4.09, 4.04], ["Al", 14.08, -2.1, 4.04], ["Al", 16.08, -0.08, 4.06], ["Al", 6.01, -12.3, 6.0], ["Al", 8.01, -10.16, 6.02], ["Al", 10.12, -8.06, 5.96], ["Al", 12.13, -6.08, 6.07], ["Al", 14.1, -4.04, 6.08], ["Al", 16.1, -2.02, 6.08], ["Al", 14.19, -5.95, 8.13], ["Al", 16.16, -3.99, 8.13], ["Al", 1.9, -4.09, -1.95], ["Al", 6.12, 0.08, -2.39], ["Al", 4.03, -4.5, -0.04], ["Al", 6.3, -2.71, -0.03], ["Al", 7.5, -0.33, 0.08], ["Al", 10.27, 2.38, 0.14], ["Al", 12.32, 4.26, -0.01], ["Al", 3.97, -6.21, 2.04], ["Al", 6.08, -4.32, 2.09], ["Al", 7.94, -2.16, 2.1], ["Al", 9.82, -0.09, 1.87], ["Al", 4.0, -8.17, 4.02], ["Al", 6.07, -6.18, 4.06], ["Al", 8.07, -4.12, 4.08], ["Al", 10.03, -2.07, 4.04], ["Al", 12.04, -0.14, 4.14], ["Al", 6.01, -8.08, 6.02], ["Al", 8.08, -6.08, 6.08], ["Al", 10.09, -4.06, 6.09], ["Al", 12.08, -2.06, 6.11], ["Al", 5.86, -9.98, 7.92], ["Al", 8.11, -8.03, 8.0], ["Al", 10.11, -6.04, 8.13], ["Al", 1.28, -2.34, 0.07], ["Al", 6.09, 2.24, 0.17], ["Al", 1.79, -4.26, 2.01], ["Al", 10.23, -8.02, -9.93], ["Al", 4.0, -4.12, 4.07], ["Al", 4.02, -6.07, 6.06], ["Al", 3.99, -8.0, 8.1], ["Al", 8.23, -18.23, -2.11], ["Ar", 16.08, 0.02, -4.03], ["Ar", 8.31, 1.84, -1.79], ["Ar", 3.93, -1.95, -1.67], ["Ar", 12.22, 2.0, 2.1], ["Ar", 4.03, 0.13, 0.05], ["Ar", 3.93, -2.02, 1.69]]}, "notes_on_the_results": {"doubts": ["In the relaxation up to 3 of a cell's atoms on sites moved by over 0.6 Å, so many of its defects may have changed their form, and the name says only how they began."]}, "run_times": ["relaxations with the learned potential PET-MAD, and not DFT, 4 runs (208 atoms): 49 to 78 s each on 4 vCPUs (AMD EPYC, Intel Xeon).", "PBEsol relaxation, in VASP, 4 runs (208 atoms): 243 to 2,162 s each on 32 vCPUs (AMD EPYC, Intel Xeon).", "r²SCAN single point with optical matrix elements, in VASP, 6 runs (208 atoms): 614 to 1,549 s each on 32 vCPUs (AMD EPYC, Intel Xeon).", "PBEsol single point with optical matrix elements, in VASP, 6 runs (208 atoms): 307 to 734 s each on 32 vCPUs (AMD EPYC, Intel Xeon).", "LDA single point with optical matrix elements, in VASP, 6 runs (208 atoms): 200 to 959 s each on 32 vCPUs (AMD EPYC)."]}